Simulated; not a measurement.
{"formula": "BaCuIrO5", "space_group": "P-1", "property": "magnetic moments under pressure", "method": {"name": "r²SCAN, from cells of slightly less and more volume with the shape and atoms relaxed, at 0 K", "program": "dft", "known_error": "In our tests of r²SCAN on three strongly magnetic metals, the net moment's fall with pressure was within 12% of the measured one in two of them, but three times too small in YFe₂, and in 29 crystals whose d ln m/d ln V was 1 or more, another meta-GGA found no magnetic order in half, and typically differed by a factor of two in the rest."}, "notes": ["The values leave out spin–orbit coupling.", "The remaining notes are on the crystal's structure and ground state.", "r²SCAN binds monovalent Cu in oxides too weakly against divalent Cu and the metal, by about 0.1 eV for each Cu atom in our test against measurement. So it makes Cu₂O unstable against CuO and Cu, though the real one is stable.", "Without a U, r²SCAN can turn an insulating oxide or halide with moments into a metal.", "The magnetic orders were compared without spin–orbit coupling, which is strong on Ir, and can change which is lowest.", "r²SCAN can give a metal moments that are too large, or that the real one lacks, and can choose the wrong order."], "caution": "The crystal's structure or ground state is in some doubt; see the notes after the results.", "structure": {"cell": {"a": 5.619, "b": 6.037, "c": 7.239, "alpha": 110.92, "beta": 96.46, "gamma": 109.18}, "sites": [["Ba", "2i", 0.3612, 0.6935, 0.1744], ["Cu", "2i", 0.2666, 0.6449, 0.6576], ["Ir", "1a", 0, 0, 0], ["Ir", "1b", 0, 0, 0.5], ["O", "2i", 0.0375, 0.1548, 0.7982], ["O", "2i", 0.0638, 0.6973, 0.8457], ["O", "2i", 0.2595, 0.8713, 0.5445], ["O", "2i", 0.2666, 0.3181, 0.5518], ["O", "2i", 0.3617, 0.1866, 0.1145]], "relaxed_in": "r²SCAN", "starting_structure": "a calculated one from the Alexandria database"}, "values": {"log_moment_slope_with_log_volume": 0.42, "hydrostatic_bulk_modulus_GPa": 61.5}, "ground_state": {"method": "r²SCAN", "program": "dft", "energy_above_hull_meV_per_atom": 70, "magnetic_order": "ferrimagnetic"}, "notes_on_the_results": {"notes": ["With 2% less and more volume (steps of 0.02 in ln V), and the shape and atoms relaxed, in the same magnetic order, the pressure changes by +1.37 and −1.09 GPa, which is a bulk modulus of 61.5 GPa. Each 1% of volume changes a by 0.53%, b by 0.13% and c by 0.24%, and the angles too.", "The integral of the spin density's size, which is 0.26 μB per atom, changes by −1.05% when squeezed and by +0.62% when stretched, so d ln m/d ln V is 0.42. The net moment changes by +0.014 and −0.032 μB per formula unit.", "The remaining notes are on the crystal's structure and ground state.", "The crystal's relaxation moved far from the starting structure.", "The crystal's relaxation began in space group C2/c with 16 atoms in the primitive cell, and didn't keep that symmetry.", "Against the structure on which the magnetic orders were first compared, the lowest one's relaxation strains the crystal by up to 8.8% and shifts atoms by up to 0.65 Å.", "Spin–orbit coupling takes the ground state's density of states at the Fermi level from 0.28 to 0.36 per eV per atom."]}, "run_times": {"this_property": ["r²SCAN relaxation in a fixed cell, 11 runs (16 atoms, 432 k-points, spin-polarised): from 71 s (2 steps) to 3.1 min (6 steps) on 16 vCPUs (AMD EPYC), summing to 25 min."]}}